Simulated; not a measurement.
{"series": "Zr(CH3)Cp2* → Zr(CH3)(Cp)* + (Cp)* (Cp is cyclopentadienyl, C5H5), on the clean faces of conductors", "what_changes": "the face", "about": "These values are gathered from the members' own records, and the series may have further members that aren't given here. A pair of members is compared in the methods that have both. The methods disagree on it if two put it in opposite orders, each by more than any stated margin, and it's otherwise too close to tell if one is within that margin. Signs are counted likewise. A percentage is null where the mean size is within the margin. Agreement between methods doesn't show that they're right.", "quantities": [{"quantity": "the reaction's energy, in eV", "methods_and_checks": ["Plane-wave PAW DFT. rev-vdW-DF2 made the structures and vibrations, from starts that learned potentials proposed, and r²SCAN+rVV10, optB88-vdW and RPBE are single points on those structures. optB88-vdW is close kin to rev-vdW-DF2, so their agreement shows little, and RPBE has no dispersion, so it binds large fragments too weakly. A star marks what is adsorbed. Each fragment is alone in its cell on a clean face, where a film that grows is crowded and rough. Energies are electronic, with no zero-point energy unless they say so. Against 9 binding energies of H, O and small molecules on Ru, Rh and Ir, derived from measurements, the mean absolute error was 0.33 eV (29% of the mean size) in rev-vdW-DF2, 0.49 (43%) in r²SCAN+rVV10, 0.33 (29%) in optB88-vdW and 0.29 (25%) in RPBE. In rev-vdW-DF2, all of them were too strong. RPBE's error is mostly that of NH₃ and two alkanes, which it binds too weakly or not at all. In rev-vdW-DF2, 7 differences between them of over 0.2 eV (0.61 on average) were 25% off, and 100% had the right sign. So rev-vdW-DF2 missed our pass mark (0.2 eV and 25%, with differences under 50% off and 85% right in sign). Trends between faces are barely tested. No measured case had a halogen, a precursor or a large ligand, or was on Mo or a compound. In all 26 whole reactions that were checked against tabulated enthalpies (of metal halides, carbonyls and RuO₄), all four methods put the way from the gaseous precursor to the film too far uphill, by a mean 1.6 to 1.9 eV a molecule (47% to 57% of the mean size). Their spread doesn't show this error, and how it's shared among the steps is unknown."], "members": [{"member": "D0₂₃-ZrAl₃(110)", "rev-vdW-DF2": -0.37, "r²SCAN+rVV10": -0.44, "optB88-vdW": -0.29, "RPBE": -0.39}, {"member": "ZrSi₂(021)", "rev-vdW-DF2": -0.24, "r²SCAN+rVV10": -0.18, "optB88-vdW": -0.18, "RPBE": -0.19}], "agreement": {"margin": 0.05, "all methods but RPBE": {"on_each_member's_sign": {"agree": 2, "disagree": 0}, "on_each_pair's_order": {"agree": 1, "disagree": 0}}, "all methods": {"on_each_member's_sign": {"agree": 2, "disagree": 0}, "on_each_pair's_order": {"agree": 1, "disagree": 0}}, "r²SCAN+rVV10 against rev-vdW-DF2": {"on_each_member's_sign": {"agree": 2, "disagree": 0}, "on_each_pair's_order": {"agree": 1, "disagree": 0}, "mean_difference": -0.005, "mean_absolute_difference_as_percent_of_the_mean_size": 21.3, "mean_absolute_difference_in_changes_between_members_as_percent_of_their_mean_size": 100.0}, "optB88-vdW against rev-vdW-DF2": {"on_each_member's_sign": {"agree": 2, "disagree": 0}, "on_each_pair's_order": {"agree": 1, "disagree": 0}, "mean_difference": 0.07, "mean_absolute_difference_as_percent_of_the_mean_size": 23.0, "mean_absolute_difference_in_changes_between_members_as_percent_of_their_mean_size": 15.4}, "RPBE against rev-vdW-DF2": {"on_each_member's_sign": {"agree": 2, "disagree": 0}, "on_each_pair's_order": {"agree": 1, "disagree": 0}, "mean_difference": 0.015, "mean_absolute_difference_as_percent_of_the_mean_size": 11.5, "mean_absolute_difference_in_changes_between_members_as_percent_of_their_mean_size": 53.8}}}, {"quantity": "the barrier, as the rise from the reactants to the highest of them, the top and the products, in eV", "methods_and_checks": ["Plane-wave PAW DFT. rev-vdW-DF2 made the structures and vibrations, from starts that learned potentials proposed, and r²SCAN+rVV10, optB88-vdW and RPBE are single points on those structures. optB88-vdW is close kin to rev-vdW-DF2, so their agreement shows little, and RPBE has no dispersion, so it binds large fragments too weakly. A star marks what is adsorbed. Each fragment is alone in its cell on a clean face, where a film that grows is crowded and rough. Energies are electronic, with no zero-point energy unless they say so. Against 15 barriers of small molecules on Ru, Rh, Ir and NiAl, derived from measurements (three are those of functionals that match molecular beams, one of them RPBE), the mean absolute error was 0.41 eV (46% of the mean size) in rev-vdW-DF2, 0.50 (55%) in r²SCAN+rVV10, 0.35 (39%) in optB88-vdW and 0.16 (18%) in RPBE. On average rev-vdW-DF2 put the 7 from the gas 0.56 eV (77%) too low, the 5 splittings on the surface 0.29 eV (31%) too low and the 3 recombinations 0.28 eV (22%) too high. In rev-vdW-DF2, 29 differences between them of over 0.2 eV (0.87 on average) were 58% off, and 86% had the right sign. So rev-vdW-DF2 missed our pass mark (0.2 eV and 25%, with differences under 50% off and 85% right in sign). RPBE met it. Trends between faces are barely tested. No measured case had a halogen, a precursor or a large ligand, or was on Mo or a silicide. In all 26 whole reactions that were checked against tabulated enthalpies (of metal halides, carbonyls and RuO₄), all four methods put the way from the gaseous precursor to the film too far uphill, by a mean 1.6 to 1.9 eV a molecule (47% to 57% of the mean size). Their spread doesn't show this error, and how it's shared among the steps is unknown."], "members": [{"member": "D0₂₃-ZrAl₃(110)", "note": "The Zr–C distance is already 2.91 Å in the minimum before this saddle, which is past what counts as a bond. ", "rev-vdW-DF2": 0.82, "r²SCAN+rVV10": 0.82, "optB88-vdW": 0.87, "RPBE": 0.98}, {"member": "ZrSi₂(021)", "note": "Further bonds part past its top.", "rev-vdW-DF2": 0.78, "r²SCAN+rVV10": 0.83, "optB88-vdW": 0.8, "RPBE": 0.77}], "agreement": {"margin": 0.05, "all methods but RPBE": {"on_each_member's_sign": {"agree": 2, "disagree": 0}, "on_each_pair's_order": {"agree": 0, "disagree": 0, "too_close_to_tell": 1}}, "all methods": {"on_each_member's_sign": {"agree": 2, "disagree": 0}, "on_each_pair's_order": {"agree": 0, "disagree": 0, "too_close_to_tell": 1}}, "r²SCAN+rVV10 against rev-vdW-DF2": {"on_each_member's_sign": {"agree": 2, "disagree": 0}, "on_each_pair's_order": {"agree": 0, "disagree": 0, "too_close_to_tell": 1}, "mean_difference": 0.025, "mean_absolute_difference_as_percent_of_the_mean_size": 3.1, "mean_absolute_difference_in_changes_between_members_as_percent_of_their_mean_size": null}, "optB88-vdW against rev-vdW-DF2": {"on_each_member's_sign": {"agree": 2, "disagree": 0}, "on_each_pair's_order": {"agree": 0, "disagree": 0, "too_close_to_tell": 1}, "mean_difference": 0.035, "mean_absolute_difference_as_percent_of_the_mean_size": 4.4, "mean_absolute_difference_in_changes_between_members_as_percent_of_their_mean_size": null}, "RPBE against rev-vdW-DF2": {"on_each_member's_sign": {"agree": 2, "disagree": 0}, "on_each_pair's_order": {"agree": 0, "disagree": 0, "too_close_to_tell": 1}, "mean_difference": 0.075, "mean_absolute_difference_as_percent_of_the_mean_size": 10.6, "mean_absolute_difference_in_changes_between_members_as_percent_of_their_mean_size": null}}}]}